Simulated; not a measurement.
{"material": "amorphous SiO₂/largely crystalline HfO₂ with an oxide layer of 50% Ca and 50% Sr", "family": "dipole layers between amorphous silica and largely crystalline hafnia", "design": {"dopant": "Sr", "codopant": "Ca", "share": 50}, "added_cations_1e14_per_cm2": {"Ca": 3.63, "Sr": 3.63}, "method": "Learned potentials made this structure. NEP89 quenched the two films, and PET-MAD relaxed them, and then, with every mass set to 25 u, melted the middle of the stack at 5000 K, held it at 3200 K for 4.5 ps, cooled it to 1400 K in 9 ps and then to 100 K, and relaxed it. r²SCAN at 500 eV (PAW, Γ point, dipole correction) then relaxed it for up to 12 steps, towards 0.12 eV/Å. Atoms tagged 0 stayed where the potentials put them, and those tagged 2 moved as one body. The undoped stacks' and crystalline oxides' values were calculated beforehand in the DFT code, with the same PAW files. A threshold shift is the vacuum step of a blank, which is the same stack with a layer of HfO₂, less this stack's.", "check_against_measurements": "This method missed its check: for six elements, differences between mean shifts were 0.32 V off, where 0.25 was allowed and predicting no change gives 0.44. That supports a large change's direction, and not its size. The other quantities are unchecked. No measured shift was compared for Ca. Measured with Sr alone, in other stacks: the most negative of five caps of unknown dose (Kirsch et al., Applied Physics Letters, 2008), whose shifts were 0.25 to 0.6 V in size (Sivasubramani et al., VLSI Symposium 2007).", "limits": "There is no silicon channel, gate metal or fixed charge, and the layer was put at the interface by hand. The potentials have no explicit long-range electrostatics. PET-MAD's energies favour large dipoles more than r²SCAN's do, so it probably exaggerates differences between layers. The slab's free faces can set its gap. The melt's height is fixed by an assumed volume for each oxide, which the added thickness mostly repeats.", "note": "This is one small glass. Its step scatters from glass to glass by 0.6 to 1.2 V, depending on the layer, so only the mean of many is a prediction. A state's shares are as the DFT code divides it among the atoms, and another division would give other shares.", "zero_of_the_shifts": "The blank only adds HfO₂ to HfO₂, which should shift nothing, yet its vacuum step lies 0.26 ± 0.05 V from that of the stack with no layer, for an unknown cause. So the zero of these shifts is unsure by about that much, and those from the blank were mostly more negative than the measured ones.", "threshold_shift_of_all_cells_V": {"mean": -1.178, "standard_error": 0.075, "cells": 127, "mean_from_the_stack_with_no_layer": -0.917}, "r2SCAN": {"vacuum_step_hafnia_less_silica_eV": -0.921, "slab_gap_eV": 3.647, "highest_filled_state_shares": {"O": 0.93, "Si": 0.01, "Hf": 0.04, "Ca": 0.01, "Sr": 0.01}, "lowest_empty_state_shares": {"O": 0.5, "Si": 0.01, "Hf": 0.44, "Ca": 0.05, "Sr": 0.0}, "threshold_shift_V": -0.448, "largest_force_left_eV_per_angstrom": 0.071, "dopants": {"Ca": {"effective_coordination_number": 4.92, "oxygen_bond_angstrom": 2.365, "share_of_its_oxygens_on_Si": 0.45, "share_of_its_oxygens_on_Hf": 0.65}, "Sr": {"effective_coordination_number": 5.35, "oxygen_bond_angstrom": 2.509, "share_of_its_oxygens_on_Si": 0.53, "share_of_its_oxygens_on_Hf": 0.79}}, "Si_O_Si_bridges": 41, "oxygens_on_one_Si": 14, "O_O_bonds": 0}, "structure_from_the_learned_potentials": {"cell_angstrom": [10.5, 10.5, 29.0], "elements": "O O Si O O O O Si Si O O Si O O O Si O O Si Si Si O O Si O O O Si O O Si Si O O O O O Si Si O O O Si Si O O Si O O Si O O O O O O O O O Si O Si Si O O O O Si Si O O Si Hf O O O Hf Hf O O O Hf O Hf O Hf Hf O O Hf Hf O O O O Hf O O O O Hf Hf O Hf Hf O O O O O O O O O Hf Hf Hf Hf O O O O O Hf O O Hf O O O O Hf O O O Hf Hf O O O Hf O O O O O Ca Sr O Ca O O Sr Sr O Sr O Ca Ca O", "tags": "1000101110101100011011011111001100111011010100010001010111100101000010001122121211112122222221222112121221121122111212221221111111121222112212211111111111111111", "positions_angstrom": [[9.719, 2.874, 10.431], [0.514, 7.755, 8.127], [7.578, 5.099, 6.166], [5.448, 2.96, 7.52], [0.132, 0.553, 11.244], [6.96, 9.418, 5.949], [9.077, 7.044, 12.445], [8.356, 3.129, 11.289], [2.582, 0.603, 9.49], [1.35, 4.02, 5.581], [1.04, 9.844, 13.214], [0.034, 3.964, 6.566], [1.325, 1.635, 9.292], [5.847, 7.824, 12.338], [3.249, 5.728, 5.812], [6.077, 6.374, 8.42], [7.47, 6.648, 5.592], [9.852, 6.264, 9.96], [10.361, 1.494, 9.936], [3.808, 7.034, 6.576], [5.587, 2.787, 10.864], [8.372, 4.678, 11.729], [5.039, 7.69, 5.747], [7.764, 0.41, 12.493], [3.088, 5.828, 12.239], [7.761, 10.454, 10.876], [7.101, 3.033, 10.298], [5.38, 7.786, 10.806], [6.71, 7.757, 7.853], [0.316, 5.029, 7.757], [6.41, 0.061, 9.89], [1.542, 0.554, 12.215], [4.504, 6.445, 7.95], [2.979, 3.756, 7.653], [8.238, 1.999, 12.476], [2.67, 0.208, 11.069], [0.265, 5.262, 12.447], [4.164, 3.02, 8.477], [9.57, 5.791, 11.527], [8.959, 9.958, 13.112], [4.05, 3.232, 5.329], [1.922, 6.031, 9.623], [5.555, 2.891, 5.914], [10.184, 9.764, 14.183], [9.461, 0.794, 8.76], [3.743, 1.508, 8.885], [9.966, 0.881, 7.23], [5.71, 9.14, 9.992], [0.534, 10.145, 6.918], [2.902, 4.169, 6.062], [2.411, 9.718, 8.657], [6.133, 6.499, 10.037], [6.595, 4.036, 5.402], [5.329, 3.177, 12.368], [0.008, 2.388, 6.954], [6.451, 0.119, 13.332], [1.192, 6.064, 15.09], [3.807, 7.616, 10.536], [1.413, 7.762, 11.583], [0.559, 6.25, 8.768], [9.084, 4.483, 6.0], [4.736, 3.81, 16.429], [1.488, 8.949, 7.571], [4.599, 3.661, 9.885], [8.576, 0.774, 6.42], [6.12, 1.372, 5.738], [6.996, 5.216, 7.701], [7.029, 0.372, 6.675], [2.521, 6.736, 11.018], [2.605, 8.134, 6.686], [6.599, 0.377, 8.299], [6.583, 7.89, 6.228], [10.105, 2.477, 15.73], [10.327, 8.778, 18.969], [6.537, 5.563, 23.663], [1.618, 0.315, 21.857], [1.97, 2.304, 18.265], [2.729, 9.062, 22.139], [8.888, 2.974, 17.218], [9.394, 3.813, 21.658], [5.789, 2.514, 16.534], [9.909, 6.114, 14.28], [8.213, 0.213, 17.833], [9.255, 3.912, 19.393], [4.094, 2.065, 23.627], [5.458, 8.79, 14.254], [0.142, 0.311, 23.244], [4.148, 0.315, 21.663], [9.343, 2.064, 23.618], [2.732, 2.064, 22.148], [7.978, 5.562, 22.135], [9.341, 5.567, 23.614], [6.538, 9.058, 23.663], [3.14, 2.023, 19.971], [1.285, 2.063, 23.671], [5.393, 0.309, 23.248], [4.145, 3.812, 21.664], [3.002, 0.547, 17.803], [7.492, 7.376, 18.029], [6.864, 3.81, 21.856], [3.428, 7.454, 19.356], [5.392, 7.31, 23.241], [8.193, 5.95, 15.363], [5.392, 3.811, 23.249], [7.98, 2.062, 22.141], [9.536, 5.698, 18.064], [4.954, 8.722, 18.875], [1.615, 3.813, 21.858], [8.307, 5.561, 20.154], [7.977, 9.066, 19.973], [9.392, 7.311, 21.652], [6.865, 0.311, 21.854], [2.331, 7.339, 17.8], [3.153, 5.6, 19.988], [7.148, 2.043, 17.934], [0.14, 3.812, 23.247], [6.661, 9.283, 17.963], [2.728, 5.564, 22.141], [1.284, 5.565, 23.665], [9.396, 0.316, 21.656], [6.231, 9.283, 16.107], [4.143, 7.31, 21.657], [6.537, 2.059, 23.667], [4.004, 0.18, 19.453], [8.418, 2.014, 19.861], [0.689, 3.719, 19.033], [9.456, 0.12, 19.459], [1.342, 2.94, 16.4], [9.937, 3.986, 14.586], [3.604, 3.648, 17.632], [4.126, 3.831, 14.952], [0.14, 7.312, 23.239], [5.63, 5.142, 16.771], [1.611, 7.313, 21.847], [4.095, 9.06, 23.614], [7.978, 9.061, 22.133], [7.562, 5.556, 17.143], [5.851, 0.705, 18.806], [6.862, 7.312, 21.846], [1.286, 9.059, 23.663], [9.036, 7.342, 19.446], [9.344, 9.063, 23.609], [4.093, 5.565, 23.619], [2.687, 9.175, 20.051], [7.076, 3.943, 18.63], [10.22, 0.479, 15.248], [1.38, 5.378, 17.282], [2.005, 4.137, 13.646], [10.276, 8.306, 14.838], [9.971, 8.719, 11.239], [0.431, 0.971, 18.488], [1.974, 1.822, 13.037], [1.259, 9.412, 17.13], [5.429, 5.441, 13.279], [3.797, 9.709, 14.123], [4.486, 1.535, 13.958], [5.494, 1.161, 10.656], [2.47, 7.735, 13.83], [4.731, 4.052, 19.585], [4.544, 7.147, 14.623]]}, "structure_after_r2SCAN": {"cell_angstrom": [10.5, 10.5, 29.0], "elements": "O O Si O O O O Si Si O O Si O O O Si O O Si Si Si O O Si O O O Si O O Si Si O O O O O Si Si O O O Si Si O O Si O O Si O O O O O O O O O Si O Si Si O O O O Si Si O O Si Hf O O O Hf Hf O O O Hf O Hf O Hf Hf O O Hf Hf O O O O Hf O O O O Hf Hf O Hf Hf O O O O O O O O O Hf Hf Hf Hf O O O O O Hf O O Hf O O O O Hf O O O Hf Hf O O O Hf O O O O O Ca Sr O Ca O O Sr Sr O Sr O Ca Ca O", "tags": "1000101110101100011011011111001100111011010100010001010111100101000010001122121211112122222221222112121221121122111212221221111111121222112212211111111111111111", "positions_angstrom": [[9.727, 2.912, 10.363], [0.514, 7.755, 8.127], [7.578, 5.099, 6.166], [5.448, 2.96, 7.52], [0.119, 0.581, 11.222], [6.96, 9.418, 5.949], [8.976, 7.11, 12.299], [8.347, 3.158, 11.197], [2.58, 0.604, 9.487], [1.35, 4.02, 5.581], [0.982, 9.848, 13.187], [0.034, 3.964, 6.566], [1.33, 1.642, 9.268], [5.776, 7.904, 12.268], [3.249, 5.728, 5.812], [6.077, 6.374, 8.42], [7.47, 6.648, 5.592], [9.788, 6.292, 9.859], [10.369, 1.517, 9.914], [3.808, 7.034, 6.576], [5.61, 2.825, 10.828], [8.323, 4.709, 11.621], [5.039, 7.69, 5.747], [7.718, 0.455, 12.409], [3.032, 5.954, 12.214], [7.727, 10.462, 10.812], [7.105, 3.031, 10.19], [5.314, 7.825, 10.74], [6.71, 7.757, 7.853], [0.316, 5.029, 7.757], [6.364, 0.085, 9.87], [1.521, 0.553, 12.205], [4.504, 6.445, 7.95], [2.979, 3.756, 7.653], [8.232, 2.027, 12.382], [2.656, 0.224, 11.066], [0.209, 5.365, 12.313], [4.164, 3.02, 8.477], [9.488, 5.845, 11.413], [8.89, 9.971, 12.993], [4.05, 3.232, 5.329], [1.903, 6.003, 9.617], [5.555, 2.891, 5.914], [10.083, 9.798, 14.086], [9.461, 0.794, 8.76], [3.743, 1.508, 8.885], [9.966, 0.881, 7.23], [5.64, 9.177, 9.931], [0.534, 10.145, 6.918], [2.902, 4.169, 6.062], [2.411, 9.718, 8.657], [6.107, 6.527, 10.033], [6.595, 4.036, 5.402], [5.416, 3.252, 12.328], [0.008, 2.388, 6.954], [6.395, 0.216, 13.239], [1.083, 6.132, 14.916], [3.754, 7.653, 10.437], [1.337, 7.853, 11.437], [0.559, 6.25, 8.768], [9.084, 4.483, 6.0], [4.653, 4.017, 16.205], [1.488, 8.949, 7.571], [4.588, 3.684, 9.875], [8.576, 0.774, 6.42], [6.12, 1.372, 5.738], [6.996, 5.216, 7.701], [7.029, 0.372, 6.675], [2.467, 6.81, 10.964], [2.605, 8.134, 6.686], [6.599, 0.377, 8.299], [6.583, 7.89, 6.228], [10.039, 2.571, 15.514], [10.28, 8.986, 18.656], [6.502, 5.779, 23.338], [1.583, 0.531, 21.532], [1.92, 2.493, 17.965], [2.694, 9.278, 21.814], [8.865, 3.16, 16.988], [9.36, 4.029, 21.334], [5.72, 2.734, 16.291], [9.799, 6.177, 14.129], [8.17, 0.431, 17.531], [9.21, 4.116, 19.086], [4.06, 2.281, 23.303], [5.338, 8.905, 14.114], [0.107, 0.527, 22.92], [4.113, 0.532, 21.338], [9.308, 2.28, 23.294], [2.697, 2.28, 21.823], [7.944, 5.778, 21.811], [9.307, 5.783, 23.29], [6.503, 9.274, 23.339], [3.083, 2.227, 19.666], [1.251, 2.279, 23.346], [5.358, 0.525, 22.923], [4.11, 4.028, 21.339], [2.991, 0.768, 17.486], [7.433, 7.59, 17.737], [6.829, 4.026, 21.532], [3.4, 7.678, 19.046], [5.357, 7.526, 22.917], [7.998, 6.006, 15.082], [5.358, 4.027, 22.924], [7.946, 2.278, 21.816], [9.471, 5.901, 17.74], [4.923, 8.95, 18.623], [1.58, 4.029, 21.533], [8.256, 5.778, 19.826], [7.941, 9.28, 19.658], [9.357, 7.527, 21.327], [6.83, 0.527, 21.529], [2.337, 7.565, 17.473], [3.096, 5.819, 19.655], [7.106, 2.242, 17.665], [0.105, 4.028, 22.922], [6.63, 9.501, 17.727], [2.694, 5.78, 21.817], [1.249, 5.781, 23.34], [9.361, 0.532, 21.332], [6.141, 9.488, 15.898], [4.108, 7.526, 21.333], [6.502, 2.275, 23.343], [3.966, 0.394, 19.151], [8.373, 2.216, 19.563], [0.64, 3.923, 18.722], [9.416, 0.322, 19.146], [1.297, 3.072, 16.085], [9.805, 4.053, 14.356], [3.505, 3.851, 17.376], [4.05, 4.017, 14.734], [0.105, 7.528, 22.914], [5.503, 5.359, 16.601], [1.576, 7.529, 21.522], [4.06, 9.276, 23.289], [7.944, 9.277, 21.809], [7.456, 5.754, 16.911], [5.814, 0.927, 18.546], [6.828, 7.528, 21.521], [1.252, 9.275, 23.339], [8.998, 7.545, 19.116], [9.309, 9.279, 23.284], [4.058, 5.781, 23.294], [2.631, 9.393, 19.721], [7.031, 4.146, 18.349], [10.114, 0.559, 15.093], [1.384, 5.573, 17.084], [1.918, 4.199, 13.507], [10.12, 8.357, 14.77], [9.866, 8.779, 11.078], [0.383, 1.164, 18.163], [1.916, 1.846, 13.009], [1.264, 9.619, 16.847], [5.444, 5.544, 13.236], [3.682, 9.821, 13.964], [4.443, 1.65, 13.904], [5.478, 1.199, 10.649], [2.402, 7.772, 13.749], [4.69, 4.27, 19.276], [4.462, 7.263, 14.553]]}, "run_times": ["melt and quench of 2 cells with the learned potential PET-MAD, 64 runs (160 atoms): 1,929 to 5,325 s each on 4 vCPUs (AMD EPYC, Intel Xeon).", "r²SCAN relaxation, 127 runs (160 atoms): 106 to 887 s each on 16 vCPUs (AMD EPYC, Intel Xeon).", "HSE06 single point, 4 runs (160 atoms): 398 to 723 s each on 16 vCPUs (AMD EPYC, Intel Xeon)."]}